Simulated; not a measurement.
{"formula": "ScZr5", "space_group": "P-62m", "property": "orbital make-up of the electronic states", "method": {"name": "r²SCAN, with Löwdin's projections of the states", "program": "our DFT code", "known_error": "In our tests on 61 crystals, our DFT code and VASP agreed within 0.05 eV on a centre and 1 point on a share nine times in ten, but another choice of orbitals often changes a share by 10 to 60% of itself, and typically moves a centre by 0.1 eV, or by 0.3 for an early metal's d and 0.7 for a metal's p."}, "notes": ["Our DFT code projects the states on free atoms' orbitals, made orthogonal by Löwdin's method, and our own script averages over energy, so counts and shares are approximate.", "A shell's centre is the mean energy of the middle 80% of its filled states, over all its element's atoms, and its marks are the means around their 10% and 90% points. Its count includes its share of the bonds, so a formally empty shell has one too.", "Energies are from the Fermi level, and states are counted down to −17 eV. A shell may have gaps between its marks, so its centre is a mean and needn't be a level. Weight in a distant band can pull a mark far out, and the centre too.", "Densities of states are of both spins, and are converged to about 5%, except beside narrow peaks and in dips. Those at the Fermi level are averaged over about 0.1 eV, so beside a steep edge they take in its tail.", "The rest of the states lies in shells that aren't named, such as most elements' outer s, or in no orbital, as between the atoms. Most metals' empty p shells aren't projected on, so their neighbours' counts and shares take in part of that weight.", "The d shell of Sc is wide enough to take in part of the neighbours' states, so its weight in the filled states and at the Fermi level can be too high."], "values": {"filled_shells": {"Sc 3d": {"electrons_per_atom": 1.8, "centre_eV": -1.2, "lower_mark_eV": -2.5, "upper_mark_eV": -0.3}, "Zr 4d": {"electrons_per_atom": 3.1, "centre_eV": -1.36, "lower_mark_eV": -2.6, "upper_mark_eV": -0.4}}, "states_at_the_fermi_level_per_eV_per_atom": 0.64, "mean_states_per_eV_per_atom_in_ranges_from_the_fermi_level": {"−1.5 to 0 eV": 1.21, "−0.3 to 0 eV": 0.72, "0 to 0.3 eV": 0.67, "0 to 1.5 eV": 1.44}, "shares_at_the_fermi_level_percent": {"Zr 4d": 78, "Sc 3d": 11, "the rest": 12}, "states_at_the_fermi_level_per_eV_per_atom_of_its_element": {"Sc 3d": 0.41, "Zr 4d": 0.59}}, "structure": {"cell": {"a": 5.64, "c": 5.13}, "sites": [["Sc", "1a", 0, 0, 0], ["Zr", "2c", "1/3", "2/3", 0], ["Zr", "3g", 0.3376, 0, 0.5]], "relaxed_in": "r²SCAN", "starting_structure": "a calculated one from the Open Quantum Materials Database"}, "ground_state": {"method": "r²SCAN", "program": "our DFT code", "energy_above_hull_meV_per_atom": 13, "magnetic_order": "none"}, "notes_on_the_results": {"notes": ["Within 1.5 eV of the Fermi level the density of states, per eV and atom and averaged over about 0.1 eV, is highest (2.00) at +1.25 eV. Within 1.5 eV of the Fermi level it is lowest (0.64) at the Fermi level."]}, "run_times": {"this_property": ["Our DFT code, r²SCAN single point with density of states (6 atoms, 7×7×7 k-mesh, 2,548-point k-mesh for the density of states): 57 s on 4 vCPUs (AMD EPYC)."]}}